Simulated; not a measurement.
{"material": "amorphous B₂Sr₂O₅ on InAs", "family": "amorphous insulators on silicon, germanium and other cubic channels", "design": {"channel": "InAs", "host": "B", "guest": "Sr", "share": 0.5, "nitrogen": 0}, "what": "one periodic stack of amorphous B₂Sr₂O₅ and InAs(001), with two interfaces", "formula": "In48Sr38As40B38O107", "method": "A stack is periodic, with two abrupt interfaces on InAs(001), and has no native oxide, interlayer, hydrogen or fixed charge. Both of the channel's faces end in In. The insulator has just enough extra anions to take the electrons of the faces' cut bonds. The insulator was melted and quenched between the faces by the learned potential PET-MAD, with every mass set to 25 u, under restraints that keep the channel whole, its back bonds free of anions, the anions apart and the film unpolarised. Then r²SCAN relaxed it for up to about eight steps at one k-point, with the channel's inner planes held, and lined up the two sides by the potentials at their atoms. The insulator's edges are medians over 6 cells of the glass alone, which PET-MAD quenched and r²SCAN relaxed. They are from PBE0 with 1/ε∞ of exact exchange, in one snapshot of PET-MAD's zero-point and 300 K vibrations. The channel's edges are HSE06's at r²SCAN's lattice, with the valence edge raised as spin–orbit coupling raises r²SCAN's. The code is our DFT code, but for the channel's lattice and spin–orbit shift and the glass's ε∞, which are VASP's.", "check_against_measurements": {"summary": "This method failed its check, against internal photoemission from one group on 12 channels and photoemission from seven groups on silicon. Between channels, a change in the insulator's conduction edge over the channel's valence edge was 0.68 eV off (root mean square), where 0.5 was allowed and predicting no change gives 0.70. A change of insulator was 0.69 eV off for electrons, against 0.64, and 0.87 for holes, against 0.92. Without silica, both were about twice as far off as predicting no change. Against internal photoemission, the conduction edges of insulators other than silica lay 0.5 eV too low on silicon, on average, and 0.5 eV too high on germanium. Barriers for holes were 0.7 eV too high on average, and Al₂O₃'s and HfO₂'s on silicon 0.9 to 2.3 eV too high. Nine of the alloy channels weren't compared, SiGe among them. The channel's gap, which the barrier for electrons subtracts, is unchecked, as are the density, the permittivity and the bonds.", "properties": {}}, "caveats": ["The potential feels no long-range field, and it sets where the ions near the interface end up, and so the interface's dipole. Melting eight pairs again in r²SCAN moved their mean barriers by up to 0.7 eV, and the standard errors leave that out.", "A stack has a gap if r²SCAN gives it over 0.3 eV at its one k-point. The others are averaged in, and the mean is unsound if they are the majority.", "By our own rule, a cell is partly crystallised if its cations' strongest Bragg peak is over half a perfect crystal's. Glassy ones have 0.15 to 0.4 of it, and some lie between.", "The hybrid's gaps of these glasses can miss those of real films by about 2 eV either way. Silica's is 9.9 eV against a measured 8.9 (Afanas'ev and Stesmans, 2000)."], "this_stack": {"electron_barrier_ev": 3.959, "hole_barrier_ev": 2.537, "r2scan_gap_at_one_k_point_ev": 1.28}, "mean_of_all_stacks": {"electron_barrier_ev": 3.732, "hole_barrier_ev": 2.763, "percent_with_a_gap": 100.0}, "partly_crystallised": false, "strongest_bragg_peak_of_the_cations": 0.115, "mean_atom_of_the_channel_faces": {"bonds_to_insulator_anions": 2.188, "bonds_to_insulator_cations": 0.062, "bonds_along_the_face": 0.0, "share_with_under_four_bonds": 0.0}, "largest_force_left_ev_angstrom": 0.205, "quench_ps": 14.4, "structure_from_learned_potential": {"lattice_angstrom": [[12.219, 0.0, 0.0], [0.0, 12.219, 0.0], [0.0, 0.0, 35.914]], "sites_fractional": [["In", 0.9974, 0.9863, 0.4276], ["In", 0.2961, 0.3084, 0.4297], ["In", 0.0503, 0.5353, 0.4293], ["In", 0.2606, 0.7626, 0.4173], ["In", 0.508, 0.0227, 0.4198], ["In", 0.7355, 0.2608, 0.4314], ["In", 0.493, 0.5323, 0.4305], ["In", 0.7291, 0.739, 0.4255], ["As", 0.1394, 0.3867, 0.3847], ["As", 0.375, 0.1473, 0.3838], ["As", 0.123, 0.8823, 0.3792], ["As", 0.3826, 0.6328, 0.3774], ["As", 0.6224, 0.3912, 0.3875], ["As", 0.8746, 0.1326, 0.3893], ["As", 0.6262, 0.8804, 0.3825], ["As", 0.885, 0.6268, 0.3879], ["In", 0.0044, 0.253, 0.3431], ["In", 0.2558, 0.0096, 0.3403], ["In", 0.9979, 0.7492, 0.3399], ["In", 0.2546, 0.5045, 0.3383], ["In", 0.5103, 0.2606, 0.3409], ["In", 0.7581, 0.0086, 0.3413], ["In", 0.5066, 0.7569, 0.3377], ["In", 0.756, 0.5013, 0.3428], ["As", 0.125, 0.125, 0.2977], ["As", 0.375, 0.375, 0.2977], ["As", 0.125, 0.625, 0.2977], ["As", 0.375, 0.875, 0.2977], ["As", 0.625, 0.125, 0.2977], ["As", 0.875, 0.375, 0.2977], ["As", 0.625, 0.625, 0.2977], ["As", 0.875, 0.875, 0.2977], ["In", 0.0, 0.0, 0.2552], ["In", 0.25, 0.25, 0.2552], ["In", 0.0, 0.5, 0.2552], ["In", 0.25, 0.75, 0.2552], ["In", 0.5, 0.0, 0.2552], ["In", 0.75, 0.25, 0.2552], ["In", 0.5, 0.5, 0.2552], ["In", 0.75, 0.75, 0.2552], ["As", 0.125, 0.375, 0.2126], ["As", 0.375, 0.125, 0.2126], ["As", 0.125, 0.875, 0.2126], ["As", 0.375, 0.625, 0.2126], ["As", 0.625, 0.375, 0.2126], ["As", 0.875, 0.125, 0.2126], ["As", 0.625, 0.875, 0.2126], ["As", 0.875, 0.625, 0.2126], ["In", 0.0, 0.25, 0.1701], ["In", 0.25, 0.0, 0.1701], ["In", 0.0, 0.75, 0.1701], ["In", 0.25, 0.5, 0.1701], ["In", 0.5, 0.25, 0.1701], ["In", 0.75, 0.0, 0.1701], ["In", 0.5, 0.75, 0.1701], ["In", 0.75, 0.5, 0.1701], ["As", 0.125, 0.125, 0.1276], ["As", 0.375, 0.375, 0.1276], ["As", 0.125, 0.625, 0.1276], ["As", 0.375, 0.875, 0.1276], ["As", 0.625, 0.125, 0.1276], ["As", 0.875, 0.375, 0.1276], ["As", 0.625, 0.625, 0.1276], ["As", 0.875, 0.875, 0.1276], ["In", 0.9933, 0.0094, 0.0842], ["In", 0.2438, 0.2557, 0.0844], ["In", 0.0012, 0.5012, 0.082], ["In", 0.2432, 0.7508, 0.0839], ["In", 0.4937, 0.0049, 0.0873], ["In", 0.7525, 0.2532, 0.0846], ["In", 0.4941, 0.5043, 0.0855], ["In", 0.7481, 0.7531, 0.0865], ["As", 0.1341, 0.3801, 0.0366], ["As", 0.3694, 0.1227, 0.0435], ["As", 0.1159, 0.8807, 0.0413], ["As", 0.3644, 0.6201, 0.0409], ["As", 0.6264, 0.3833, 0.0442], ["As", 0.8794, 0.142, 0.0385], ["As", 0.6222, 0.8863, 0.0463], ["As", 0.8709, 0.6381, 0.0412], ["In", 0.0293, 0.2424, 0.9918], ["In", 0.2302, 0.0173, 0.0004], ["In", 0.9493, 0.8075, 0.0015], ["In", 0.2977, 0.4655, 0.9913], ["In", 0.5047, 0.2467, 0.0065], ["In", 0.7392, 0.0155, 0.0033], ["In", 0.4976, 0.7561, 0.0086], ["In", 0.7066, 0.5472, 0.0046], ["O", 0.0637, 0.6792, 0.895], ["O", 0.8235, 0.866, 0.841], ["O", 0.8887, 0.1318, 0.7179], ["Sr", 0.7321, 0.625, 0.5138], ["B", 0.2726, 0.6202, 0.4784], ["O", 0.6145, 0.6405, 0.4525], ["O", 0.6026, 0.1123, 0.7873], ["Sr", 0.6904, 0.9923, 0.5579], ["Sr", 0.7314, 0.0259, 0.7435], ["Sr", 0.6595, 0.2996, 0.5599], ["Sr", 0.4487, 0.8331, 0.617], ["B", 0.3866, 0.9153, 0.9418], ["B", 0.2781, 0.9587, 0.4719], ["B", 0.7218, 0.7663, 0.7415], ["O", 0.5012, 0.4584, 0.8425], ["O", 0.6975, 0.8295, 0.4861], ["B", 0.3909, 0.5789, 0.7076], ["O", 0.3226, 0.2617, 0.6187], ["Sr", 0.4932, 0.3785, 0.914], ["O", 0.2338, 0.2755, 0.7567], ["Sr", 0.8475, 0.529, 0.7161], ["Sr", 0.472, 0.808, 0.7227], ["B", 0.9459, 0.7953, 0.4692], ["Sr", 0.7638, 0.76, 0.6415], ["Sr", 0.0065, 0.2995, 0.5034], ["B", 0.9816, 0.7657, 0.6008], ["B", 0.2996, 0.8893, 0.7731], ["O", 0.3784, 0.6142, 0.7447], ["B", 0.1719, 0.6785, 0.8813], ["O", 0.3915, 0.8419, 0.7865], ["O", 0.0026, 0.8618, 0.5756], ["Sr", 0.508, 0.6717, 0.9184], ["O", 0.0686, 0.3959, 0.7961], ["Sr", 0.5706, 0.5196, 0.7539], ["O", 0.5922, 0.0067, 0.8434], ["O", 0.6501, 0.835, 0.7587], ["O", 0.6147, 0.692, 0.5996], ["Sr", 0.1153, 0.0504, 0.9094], ["O", 0.9864, 0.3203, 0.9431], ["O", 0.3035, 0.9815, 0.6502], ["O", 0.3691, 0.533, 0.9322], ["B", 0.5901, 0.0979, 0.4829], ["Sr", 0.6212, 0.5127, 0.6441], ["Sr", 0.4398, 0.1142, 0.8634], ["Sr", 0.0926, 0.0081, 0.7507], ["B", 0.9713, 0.4272, 0.7931], ["O", 0.8533, 0.4391, 0.5295], ["O", 0.269, 0.9681, 0.5093], ["B", 0.248, 0.0519, 0.6734], ["B", 0.2596, 0.0308, 0.8197], ["B", 0.779, 0.3994, 0.5038], ["O", 0.834, 0.9034, 0.9752], ["Sr", 0.4597, 0.1094, 0.6419], ["O", 0.1168, 0.1109, 0.9733], ["Sr", 0.2849, 0.5597, 0.62], ["O", 0.8043, 0.5795, 0.6554], ["O", 0.49, 0.598, 0.6914], ["Sr", 0.1178, 0.1972, 0.6223], ["O", 0.9518, 0.7307, 0.7624], ["O", 0.9903, 0.7922, 0.6372], ["O", 0.1845, 0.513, 0.9487], ["B", 0.5453, 0.6358, 0.576], ["O", 0.0552, 0.1037, 0.4702], ["Sr", 0.9797, 0.5275, 0.9374], ["O", 0.1222, 0.6651, 0.7867], ["B", 0.8832, 0.1281, 0.5949], ["Sr", 0.1723, 0.8277, 0.6717], ["B", 0.6187, 0.9626, 0.6799], ["O", 0.3079, 0.5196, 0.6907], ["O", 0.6309, 0.1318, 0.4485], ["Sr", 0.0349, 0.8132, 0.8298], ["O", 0.7088, 0.6594, 0.736], ["Sr", 0.4395, 0.1376, 0.749], ["B", 0.9279, 0.9428, 0.5848], ["O", 0.8138, 0.3179, 0.4786], ["O", 0.8337, 0.925, 0.6025], ["O", 0.6459, 0.5143, 0.9076], ["O", 0.1353, 0.3381, 0.7047], ["O", 0.5493, 0.2702, 0.6737], ["O", 0.0429, 0.4642, 0.4782], ["Sr", 0.0641, 0.9667, 0.5214], ["B", 0.2615, 0.5432, 0.9231], ["B", 0.3954, 0.4106, 0.8374], ["Sr", 0.4961, 0.7881, 0.4878], ["O", 0.5916, 0.8615, 0.6653], ["Sr", 0.3426, 0.326, 0.6869], ["O", 0.2342, 0.5855, 0.8882], ["B", 0.5442, 0.5656, 0.837], ["O", 0.5428, 0.1833, 0.9199], ["Sr", 0.7568, 0.2465, 0.6602], ["O", 0.9456, 0.3976, 0.8848], ["B", 0.9553, 0.2151, 0.7224], ["O", 0.2088, 0.2233, 0.4719], ["B", 0.3541, 0.3089, 0.5858], ["Sr", 0.9046, 0.482, 0.607], ["O", 0.8398, 0.9512, 0.5101], ["O", 0.1867, 0.6437, 0.4522], ["Sr", 0.3164, 0.6692, 0.8144], ["O", 0.3038, 0.1347, 0.6913], ["O", 0.1147, 0.2932, 0.5631], ["O", 0.6329, 0.0075, 0.929], ["O", 0.2909, 0.9693, 0.9479], ["O", 0.2849, 0.3916, 0.5705], ["Sr", 0.4131, 0.0972, 0.5365], ["B", 0.9272, 0.806, 0.7347], ["O", 0.0418, 0.8516, 0.4678], ["O", 0.1327, 0.0445, 0.6756], ["B", 0.5732, 0.3326, 0.7051], ["O", 0.8031, 0.6298, 0.904], ["O", 0.543, 0.6604, 0.5381], ["B", 0.0288, 0.7703, 0.9174], ["O", 0.2086, 0.7599, 0.8608], ["O", 0.3803, 0.3161, 0.8579], ["O", 0.0404, 0.3785, 0.6488], ["Sr", 0.194, 0.274, 0.8328], ["O", 0.6102, 0.1394, 0.5166], ["Sr", 0.6109, 0.8118, 0.827], ["O", 0.9174, 0.7023, 0.4854], ["O", 0.6206, 0.1317, 0.9788], ["B", 0.999, 0.3144, 0.9036], ["O", 0.4947, 0.3381, 0.7328], ["O", 0.5445, 0.0126, 0.7041], ["O", 0.7906, 0.1546, 0.5778], ["O", 0.5026, 0.0032, 0.5844], ["O", 0.9993, 0.7363, 0.952], ["Sr", 0.4228, 0.4837, 0.5241], ["O", 0.4462, 0.2844, 0.5663], ["B", 0.8452, 0.9525, 0.8179], ["O", 0.8728, 0.4565, 0.7898], ["O", 0.9409, 0.9651, 0.7985], ["O", 0.117, 0.4859, 0.5783], ["O", 0.6388, 0.5751, 0.8176], ["O", 0.6716, 0.4325, 0.5057], ["Sr", 0.9214, 0.984, 0.6666], ["O", 0.2702, 0.8949, 0.7367], ["O", 0.784, 0.5103, 0.9556], ["O", 0.014, 0.8692, 0.9019], ["O", 0.0647, 0.2377, 0.8872], ["B", 0.7928, 0.8868, 0.4853], ["O", 0.0029, 0.8657, 0.7168], ["O", 0.3202, 0.4558, 0.8147], ["O", 0.2927, 0.7376, 0.633], ["O", 0.4768, 0.5544, 0.5894], ["O", 0.2265, 0.0379, 0.4491], ["O", 0.9505, 0.6734, 0.5838], ["Sr", 0.8043, 0.8381, 0.9106], ["O", 0.8169, 0.8227, 0.7253], ["O", 0.8575, 0.8601, 0.4505], ["Sr", 0.0553, 0.5996, 0.5257], ["B", 0.7398, 0.555, 0.9235], ["O", 0.0509, 0.2073, 0.7442], ["O", 0.2519, 0.5906, 0.5135], ["O", 0.2185, 0.0608, 0.8531], ["O", 0.4058, 0.4047, 0.4571], ["O", 0.4885, 0.6548, 0.8495], ["O", 0.0393, 0.578, 0.7336], ["B", 0.5957, 0.1122, 0.9412], ["O", 0.7634, 0.0325, 0.8104], ["O", 0.9615, 0.0511, 0.5763], ["O", 0.92, 0.1589, 0.6289], ["B", 0.6484, 0.0535, 0.8154], ["O", 0.5977, 0.6515, 0.9795], ["B", 0.043, 0.6552, 0.7603], ["O", 0.607, 0.8362, 0.8987], ["B", 0.1655, 0.3901, 0.5704], ["B", 0.1651, 0.1246, 0.4639], ["Sr", 0.2123, 0.494, 0.7547], ["O", 0.3361, 0.8776, 0.4535], ["B", 0.1438, 0.2714, 0.737], ["O", 0.9418, 0.3148, 0.7025], ["B", 0.566, 0.9298, 0.9117], ["O", 0.717, 0.0143, 0.6727], ["O", 0.2207, 0.9362, 0.8001], ["Sr", 0.7925, 0.4929, 0.8531], ["O", 0.4091, 0.3476, 0.975], ["O", 0.5127, 0.0124, 0.4792], ["B", 0.0385, 0.3495, 0.6837], ["O", 0.4252, 0.8265, 0.9606], ["O", 0.6686, 0.394, 0.7067], ["O", 0.4522, 0.9537, 0.9117], ["O", 0.7312, 0.3777, 0.6135], ["O", 0.3796, 0.6385, 0.4665], ["O", 0.3351, 0.0947, 0.8029]]}, "structure_after_r2scan": {"lattice_angstrom": [[12.219, 0.0, 0.0], [0.0, 12.219, 0.0], [0.0, 0.0, 35.914]], "sites_fractional": [["In", 0.9984, 0.9898, 0.4223], ["In", 0.2852, 0.3078, 0.4307], ["In", 0.0368, 0.5414, 0.4323], ["In", 0.2624, 0.7547, 0.4156], ["In", 0.4945, 0.0122, 0.419], ["In", 0.7296, 0.2562, 0.4334], ["In", 0.4827, 0.533, 0.4331], ["In", 0.7159, 0.7208, 0.4214], ["As", 0.1306, 0.3898, 0.3857], ["As", 0.3704, 0.1483, 0.3838], ["As", 0.1269, 0.8797, 0.3776], ["As", 0.383, 0.6253, 0.3761], ["As", 0.6196, 0.3903, 0.3893], ["As", 0.869, 0.1331, 0.3888], ["As", 0.622, 0.8773, 0.3821], ["As", 0.8796, 0.6235, 0.3865], ["In", 0.0036, 0.2533, 0.3436], ["In", 0.2571, 0.01, 0.34], ["In", 0.997, 0.7486, 0.34], ["In", 0.2499, 0.4994, 0.3386], ["In", 0.5093, 0.2596, 0.3419], ["In", 0.7545, 0.0059, 0.3415], ["In", 0.5044, 0.7553, 0.3375], ["In", 0.7519, 0.4967, 0.3426], ["As", 0.125, 0.125, 0.2977], ["As", 0.375, 0.375, 0.2977], ["As", 0.125, 0.625, 0.2977], ["As", 0.375, 0.875, 0.2977], ["As", 0.625, 0.125, 0.2977], ["As", 0.875, 0.375, 0.2977], ["As", 0.625, 0.625, 0.2977], ["As", 0.875, 0.875, 0.2977], ["In", 0.0, 0.0, 0.2552], ["In", 0.25, 0.25, 0.2552], ["In", 0.0, 0.5, 0.2552], ["In", 0.25, 0.75, 0.2552], ["In", 0.5, 0.0, 0.2552], ["In", 0.75, 0.25, 0.2552], ["In", 0.5, 0.5, 0.2552], ["In", 0.75, 0.75, 0.2552], ["As", 0.125, 0.375, 0.2126], ["As", 0.375, 0.125, 0.2126], ["As", 0.125, 0.875, 0.2126], ["As", 0.375, 0.625, 0.2126], ["As", 0.625, 0.375, 0.2126], ["As", 0.875, 0.125, 0.2126], ["As", 0.625, 0.875, 0.2126], ["As", 0.875, 0.625, 0.2126], ["In", 0.0, 0.25, 0.1701], ["In", 0.25, 0.0, 0.1701], ["In", 0.0, 0.75, 0.1701], ["In", 0.25, 0.5, 0.1701], ["In", 0.5, 0.25, 0.1701], ["In", 0.75, 0.0, 0.1701], ["In", 0.5, 0.75, 0.1701], ["In", 0.75, 0.5, 0.1701], ["As", 0.125, 0.125, 0.1276], ["As", 0.375, 0.375, 0.1276], ["As", 0.125, 0.625, 0.1276], ["As", 0.375, 0.875, 0.1276], ["As", 0.625, 0.125, 0.1276], ["As", 0.875, 0.375, 0.1276], ["As", 0.625, 0.625, 0.1276], ["As", 0.875, 0.875, 0.1276], ["In", 0.9977, 0.0041, 0.0834], ["In", 0.2464, 0.2516, 0.0844], ["In", 0.0035, 0.498, 0.0824], ["In", 0.2478, 0.7462, 0.0838], ["In", 0.4999, 0.9979, 0.0873], ["In", 0.7553, 0.2499, 0.084], ["In", 0.4977, 0.5006, 0.0851], ["In", 0.7503, 0.75, 0.0861], ["As", 0.1319, 0.3718, 0.0369], ["As", 0.3689, 0.1116, 0.0451], ["As", 0.1178, 0.8709, 0.0406], ["As", 0.3642, 0.611, 0.0411], ["As", 0.6269, 0.3763, 0.0429], ["As", 0.8802, 0.1341, 0.038], ["As", 0.6223, 0.8773, 0.045], ["As", 0.871, 0.6295, 0.0416], ["In", 0.0314, 0.2292, 0.9915], ["In", 0.2347, 0.0069, 0.0001], ["In", 0.9505, 0.7942, 0.0012], ["In", 0.299, 0.4469, 0.9935], ["In", 0.5057, 0.231, 0.0082], ["In", 0.7419, 0.0043, 0.0025], ["In", 0.5001, 0.7417, 0.0074], ["In", 0.7108, 0.5374, 0.0027], ["O", 0.0943, 0.6686, 0.9004], ["O", 0.8269, 0.8417, 0.842], ["O", 0.8947, 0.0904, 0.7193], ["Sr", 0.7223, 0.6254, 0.5237], ["B", 0.2569, 0.6221, 0.4779], ["O", 0.6021, 0.6443, 0.4539], ["O", 0.6035, 0.0873, 0.7836], ["Sr", 0.6797, 0.9797, 0.5575], ["Sr", 0.7254, 0.99, 0.7396], ["Sr", 0.6476, 0.2884, 0.5565], ["Sr", 0.4205, 0.8117, 0.6117], ["B", 0.3893, 0.8991, 0.9415], ["B", 0.2797, 0.9513, 0.4681], ["B", 0.7183, 0.7305, 0.7457], ["O", 0.4766, 0.4496, 0.854], ["O", 0.6767, 0.8303, 0.5067], ["B", 0.3906, 0.5481, 0.7092], ["O", 0.3186, 0.2325, 0.6154], ["Sr", 0.4936, 0.3598, 0.9174], ["O", 0.2354, 0.2607, 0.7461], ["Sr", 0.8533, 0.5057, 0.7125], ["Sr", 0.4604, 0.776, 0.7201], ["B", 0.9186, 0.7817, 0.4657], ["Sr", 0.7527, 0.7442, 0.6353], ["Sr", 0.0053, 0.2853, 0.5028], ["B", 0.9654, 0.7541, 0.5964], ["B", 0.2905, 0.869, 0.7705], ["O", 0.3809, 0.5814, 0.7466], ["B", 0.1996, 0.6824, 0.8851], ["O", 0.3843, 0.825, 0.7833], ["O", 0.9967, 0.8493, 0.5728], ["Sr", 0.5094, 0.6549, 0.9161], ["O", 0.0669, 0.364, 0.7942], ["Sr", 0.5757, 0.4853, 0.7522], ["O", 0.5898, 0.9943, 0.8426], ["O", 0.6341, 0.7942, 0.7583], ["O", 0.63, 0.6488, 0.5906], ["Sr", 0.118, 0.0318, 0.9095], ["O", 0.9913, 0.3073, 0.9428], ["O", 0.2985, 0.9505, 0.6474], ["O", 0.3837, 0.5206, 0.9432], ["B", 0.5827, 0.0904, 0.4814], ["Sr", 0.6145, 0.4978, 0.6424], ["Sr", 0.4339, 0.0951, 0.8642], ["Sr", 0.0812, 0.9787, 0.7486], ["B", 0.9693, 0.3951, 0.7914], ["O", 0.8628, 0.4432, 0.5274], ["O", 0.266, 0.9487, 0.5054], ["B", 0.2448, 0.0221, 0.6708], ["B", 0.2567, 0.0139, 0.818], ["B", 0.7833, 0.4008, 0.5044], ["O", 0.8391, 0.8941, 0.9748], ["Sr", 0.458, 0.0766, 0.6403], ["O", 0.1197, 0.0983, 0.9735], ["Sr", 0.2754, 0.5335, 0.6234], ["O", 0.7943, 0.5675, 0.6553], ["O", 0.4871, 0.5725, 0.6921], ["Sr", 0.1131, 0.1783, 0.6236], ["O", 0.9599, 0.7085, 0.7655], ["O", 0.9799, 0.7712, 0.6332], ["O", 0.1934, 0.5091, 0.9493], ["B", 0.5345, 0.6125, 0.5739], ["O", 0.0547, 0.0955, 0.4683], ["Sr", 0.989, 0.5118, 0.9345], ["O", 0.1295, 0.6394, 0.7878], ["B", 0.8775, 0.1099, 0.5941], ["Sr", 0.1581, 0.8014, 0.6707], ["B", 0.6106, 0.918, 0.6767], ["O", 0.3078, 0.4876, 0.6927], ["O", 0.6235, 0.1254, 0.4472], ["Sr", 0.042, 0.7923, 0.83], ["O", 0.7183, 0.6221, 0.7415], ["Sr", 0.4387, 0.1072, 0.7468], ["B", 0.9202, 0.9308, 0.5803], ["O", 0.8126, 0.3131, 0.48], ["O", 0.8275, 0.9108, 0.5987], ["O", 0.6504, 0.4943, 0.9089], ["O", 0.1238, 0.2909, 0.6929], ["O", 0.5525, 0.2388, 0.6692], ["O", 0.0536, 0.4465, 0.4763], ["Sr", 0.0517, 0.9423, 0.5159], ["B", 0.2817, 0.5467, 0.9303], ["B", 0.3817, 0.3905, 0.8433], ["Sr", 0.4856, 0.785, 0.4908], ["O", 0.5664, 0.8274, 0.6594], ["Sr", 0.3447, 0.2961, 0.6837], ["O", 0.2811, 0.613, 0.8985], ["B", 0.5397, 0.5375, 0.8387], ["O", 0.5419, 0.1656, 0.92], ["Sr", 0.7611, 0.2417, 0.6528], ["O", 0.9512, 0.3775, 0.8834], ["B", 0.9551, 0.1788, 0.7225], ["O", 0.2079, 0.2155, 0.4732], ["B", 0.3451, 0.2898, 0.5839], ["Sr", 0.8914, 0.4771, 0.6045], ["O", 0.8415, 0.9366, 0.5118], ["O", 0.1726, 0.6495, 0.4515], ["Sr", 0.3253, 0.6512, 0.8128], ["O", 0.3039, 0.1037, 0.6883], ["O", 0.1033, 0.2769, 0.5646], ["O", 0.6351, 0.9924, 0.9308], ["O", 0.2953, 0.9563, 0.9479], ["O", 0.2724, 0.3755, 0.5727], ["Sr", 0.4034, 0.0846, 0.5346], ["B", 0.9233, 0.7783, 0.7376], ["O", 0.004, 0.8508, 0.4581], ["O", 0.1298, 0.0168, 0.6735], ["B", 0.5754, 0.3014, 0.7007], ["O", 0.8097, 0.6049, 0.899], ["O", 0.514, 0.6438, 0.5375], ["B", 0.0372, 0.7548, 0.9183], ["O", 0.2206, 0.7521, 0.8583], ["O", 0.3694, 0.2934, 0.8625], ["O", 0.9964, 0.3672, 0.6501], ["Sr", 0.1882, 0.2495, 0.834], ["O", 0.6043, 0.1295, 0.5153], ["Sr", 0.62, 0.8004, 0.8278], ["O", 0.9218, 0.6824, 0.4811], ["O", 0.6211, 0.1202, 0.9792], ["B", 0.0022, 0.2951, 0.9032], ["O", 0.498, 0.3034, 0.7289], ["O", 0.5453, 0.9779, 0.7014], ["O", 0.7807, 0.1426, 0.5809], ["O", 0.4893, 0.9824, 0.5809], ["O", 0.9867, 0.7203, 0.9503], ["Sr", 0.3963, 0.4754, 0.5254], ["O", 0.4346, 0.2742, 0.5622], ["B", 0.8458, 0.9249, 0.8171], ["O", 0.871, 0.4251, 0.7887], ["O", 0.9426, 0.9409, 0.7992], ["O", 0.1053, 0.4703, 0.5801], ["O", 0.6275, 0.5125, 0.8177], ["O", 0.6764, 0.4326, 0.5076], ["Sr", 0.9185, 0.9565, 0.6636], ["O", 0.2556, 0.8662, 0.7346], ["O", 0.7948, 0.5039, 0.955], ["O", 0.0213, 0.8516, 0.9016], ["O", 0.0644, 0.2142, 0.8879], ["B", 0.7733, 0.87, 0.4939], ["O", 0.9913, 0.8349, 0.7153], ["O", 0.31, 0.4302, 0.818], ["O", 0.2806, 0.7093, 0.6353], ["O", 0.4618, 0.5437, 0.5918], ["O", 0.2274, 0.034, 0.4474], ["O", 0.9188, 0.6689, 0.5784], ["Sr", 0.8124, 0.8122, 0.9115], ["O", 0.8116, 0.7946, 0.7339], ["O", 0.8106, 0.8273, 0.4575], ["Sr", 0.0387, 0.5785, 0.5261], ["B", 0.7471, 0.5375, 0.9217], ["O", 0.056, 0.1785, 0.7417], ["O", 0.235, 0.5887, 0.5125], ["O", 0.2175, 0.0393, 0.8523], ["O", 0.3956, 0.4041, 0.4579], ["O", 0.505, 0.6416, 0.8459], ["O", 0.0419, 0.5556, 0.7346], ["B", 0.5955, 0.097, 0.942], ["O", 0.7578, 0.9959, 0.8069], ["O", 0.9523, 0.039, 0.5722], ["O", 0.9188, 0.1327, 0.6285], ["B", 0.646, 0.0311, 0.8127], ["O", 0.6063, 0.6457, 0.9779], ["B", 0.0487, 0.6317, 0.7618], ["O", 0.6138, 0.8215, 0.8996], ["B", 0.1531, 0.374, 0.5721], ["B", 0.165, 0.1176, 0.4636], ["Sr", 0.2124, 0.4662, 0.756], ["O", 0.343, 0.8786, 0.4474], ["B", 0.1437, 0.2413, 0.7284], ["O", 0.9307, 0.2788, 0.7044], ["B", 0.571, 0.9141, 0.9127], ["O", 0.7183, 0.9478, 0.6713], ["O", 0.2164, 0.9223, 0.7974], ["Sr", 0.79, 0.457, 0.8519], ["O", 0.401, 0.3211, 0.9768], ["O", 0.5027, 0.008, 0.4776], ["B", 0.0164, 0.3186, 0.6815], ["O", 0.4241, 0.8083, 0.9599], ["O", 0.6681, 0.3669, 0.702], ["O", 0.4569, 0.9366, 0.9119], ["O", 0.7229, 0.3707, 0.6086], ["O", 0.3633, 0.6413, 0.4655], ["O", 0.331, 0.0815, 0.8019]]}, "definitions": "The barrier for holes is the channel's valence edge less the insulator's, and that for electrons is the insulator's conduction edge less the channel's. By our own rule, the glass's valence edge passes over one filled level for every 20 anions, which in oxides usually puts it 0.2 to 0.7 eV under the highest, and with nitrogen can put it further. Its conduction edge passes over up to as many empty levels that are spread over fewer than ten atoms.", "run_times": ["r²SCAN and HSE06 on the channel's crystal in our DFT code (8 atoms): 52 s on 16 vCPUs (AMD EPYC).", "melt, quench and vibrations of the glass with PET-MAD, 6 runs (117 atoms): 2,378 to 2,568 s each on 4 vCPUs (AMD EPYC).", "r²SCAN relaxation of the glass in our DFT code, 6 runs (117 atoms): 240 to 799 s each on 16 vCPUs (AMD EPYC, Intel Xeon).", "levels of the glass in our DFT code, once with HSE06 and twice with dielectric-dependent PBE0, 6 runs (117 atoms): 255 to 711 s each on 16 vCPUs (AMD EPYC, Intel Xeon).", "melt and quench of the insulator on the channel with PET-MAD, 10 runs (271 atoms): 729 to 1,954 s each on 16 vCPUs (AMD EPYC, Intel Xeon).", "r²SCAN relaxation of the stack in our DFT code, 10 runs (271 atoms): 313 to 844 s each on 16 vCPUs (AMD EPYC, Intel Xeon)."]}